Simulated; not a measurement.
{"formula": "TaON", "space_group": "P2_1/c", "property": "point defect", "of": {"defect": "F on O's site"}, "method": {"name": "r²SCAN supercell at one k-point, searched from several starting structures in PBEsol, relaxed in VASP, given its energies by single points in our DFT code, corrected for its size, and set against HSE06's band edges, with VASP's changes of energy in a larger supercell of 192 atoms", "program": "VASP 6.6.1 for the supercells' structures, with our DFT code for their energies, our DFT code for the band edges and the permittivity, and pydefect 0.10.1 for the correction", "known_error": "Twenty donors' levels were 0.15 eV from measured ones on average, but the seven deeper than 0.1 eV were 0.4 off and the worst 1.4; formation energies were 0.5 eV off for Schottky and Frenkel pairs, nearly all in halides, and a like calculation of neutral oxygen vacancies was 0.8 eV off; those tests had no larger supercell. All those tests but the oxygen vacancies' had VASP's energies for the supercells, and not our DFT code's. The cells weren't relaxed again in our DFT code, which would usually change the energies only slightly."}, "notes": ["Charges from +1 to −1 were calculated, in a supercell of 96 atoms whose images lie 10.4 Å apart. There, at one mean-value k-point, away from Γ, VASP relaxed twelve defect structures with PBEsol, and then, with r²SCAN, the best at each charge that the defect held. A relaxation stops, often at its first step in the second functional, once it is predicted to gain under 4 meV more in the first or 8 meV in the second, and that gain is counted. One that runs out of steps may have up to 50 meV left. The size correction (after Kumagai and Oba) uses a static permittivity of 19 to 33 by axis.", "Only the nearest neighbours are listed, so longer bonds may be left out. In such a compound of Ta, HSE06's gap may be too wide as well as too narrow, and the levels' depths err with it. The edges' error also passes into the formation energies of charged states, and of those with a shallow or localised carrier.", "The remaining notes are on the crystal's structure and ground state.", "The gap in r²SCAN is typically 20 to 30% too narrow, by our tests."], "caution": "Some of these results are doubtful; see the notes after them.", "values": {"host_band_gap_eV": 3.12, "stable_charges": [1, 0], "further_charges_may_be_stable": true, "transition_levels": [{"charges": "+1/0", "above_valence_band_eV": 3.1, "below_conduction_band_eV": 0.02, "kind": "shallow donor"}], "formation_energy_with_fermi_level_at_valence_band_top_eV": {"+1": -2.37, "0": 0.73}, "formation_energy_with_fermi_level_in_mid_gap_eV": -0.81, "growth_for_these_energies": {"favours_the_defect": "most", "chemical_potentials_from_elements_at_0_K_eV": {"F": -3.86, "O": -3.82}, "in_equilibrium_with": ["N₂ gas at 1000 K and 1 bar", "solid TaN from the Materials Project", "solid TaOF₃ from OQMD"]}}, "structure": {"cell": {"a": 4.972, "b": 5.035, "c": 5.186, "beta": 99.64}, "sites": [["Ta", "4e", 0.207, 0.0453, 0.2839], ["O", "4e", 0.4378, 0.1742, 0.653], ["N", "4e", 0.0557, 0.744, 0.5211]], "relaxed_in": "r²SCAN", "starting_structure": "a measured one from the Crystallography Open Database"}, "ground_state": {"method": "r²SCAN", "program": "our DFT code", "energy_above_hull_meV_per_atom": 0, "magnetic_order": "none"}, "notes_on_the_results": {"notes": ["Aligned by the mean electrostatic potential, HSE06's valence-band top lies 0.54 eV below r²SCAN's, and its conduction-band bottom 0.26 eV above r²SCAN's, whose gap is 2.33 eV with the supercell's settings. These values leave out spin–orbit coupling, which hardly changes the ground state's gap. Unless it is said below, a deep level stays put while those edges move, so its depth changes by that edge's shift.", "The formation energies and levels are from single points in our DFT code with r²SCAN, at the same k-point, on the structures that VASP relaxed: the perfect cell's and the defect's at a charge of +1. The elements' energies are our DFT code's too, as the chemical potentials are. The structures, the spins, the orbitals that decide which states count, the band masses and the changes in the larger supercell are VASP's. So are r²SCAN's own gap and band edges above.", "With r²SCAN, VASP also relaxed the states that are stable or nearly so in a larger supercell, of 192 atoms whose images lie 13.1 Å apart, and corrected them likewise. That changed their energies by 0.00 eV at +1. The results include those changes, while the structures and any other state's energy are the first cell's. Counting from the valence-band top, the first cell alone gave (+1/0) shallow, about 0.02 eV from the conduction-band bottom by a hydrogen-like model.", "The level (+1/0) is shallow: no deeper state of its electron was found by a search that began in PBEsol, and a hydrogen-like model with a calculated band mass of 0.9 free-electron masses binds it by roughly 0.02 eV.", "At a charge of +1, it has 3 Ta at 2.14 to 2.28 Å, 1 N at 2.48 Å and 1 O at 2.50 Å, where O had 3 Ta at 2.01 to 2.16 Å, 1 N at 2.50 Å and 1 O at 2.51 Å.", "At a charge of −1 the extra electrons spread widely from each of the search's usual starting structures that settled in PBEsol, whose conduction band lies too low. So four distorted starting structures were relaxed again at a k-point where that band lies 0.30 eV higher. None gave a settled structure with those electrons localised in the gap. A DX centre isn't ruled out.", "F₂, N₂ and O₂ are taken as no richer than at 1000 K and 1 bar, and all else is at 0 K. With the Fermi level less than 2.37 eV above the valence-band top its energy is below zero, so it would form until it had pushed the Fermi level back.", "The remaining notes are on the crystal's structure and ground state.", "Only estimates put some other structures of this formula higher, so one may still be lower. They rest partly on a stored DFT result in ABINIT's r²SCAN, shifted by a fit to the scale of our DFT code's r²SCAN, and partly on a structure that a learned potential relaxed, and DFT didn't."]}, "run_times": {"this_property": ["Our DFT code, r²SCAN single point, 3 runs: from 8 s (12 atoms, 80 k-points) to 89 s (96 atoms, 1 k-point) on 4 vCPUs, summing to 2.5 min.", "Our DFT code, HSE06 single point with band energies (12 atoms, 80 k-points, bands at 5 k-points): 49 s on 16 vCPUs (AMD EPYC).", "Our DFT code, r²SCAN single point with band energies (12 atoms, 160 k-points, bands at 4 k-points): 14 s on 4 vCPUs (AMD EPYC).", "Our DFT code, r²SCAN DFPT Γ-point phonons, permittivity and Born charges with their ground state (12 atoms, 120 k-points, further k-points of its own for the field's response): 18 s on 16 vCPUs (AMD EPYC).", "pydefect, finite-size charge corrections, 15 runs: 2 to 3 s each on 4 vCPUs, summing to 36 s.", "Its runs, timed or not, include those on the perfect crystal, and any on an element, but not those behind its hull of competing phases."]}}